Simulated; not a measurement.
{"material": "amorphous SiO₂/largely crystalline HfO₂ with an oxide layer of 50% Ge and 50% Pm", "family": "dipole layers between amorphous silica and largely crystalline hafnia", "design": {"dopant": "Pm", "codopant": "Ge", "share": 50}, "added_cations_1e14_per_cm2": {"Ge": 3.63, "Pm": 3.63}, "method": "Learned potentials made this structure. NEP89 quenched the two films, and PET-MAD relaxed them, and then, with every mass set to 25 u, melted the middle of the stack at 5000 K, held it at 3200 K for 4.5 ps, cooled it to 1400 K in 9 ps and then to 100 K, and relaxed it. r²SCAN in our DFT code at 500 eV (PAW, Γ point, dipole correction) then relaxed it for up to 12 steps, towards 0.12 eV/Å. Atoms tagged 0 stayed where the potentials put them, and those tagged 2 moved as one body. The undoped stacks' and crystalline oxides' values were calculated beforehand in our DFT code, with the same PAW files. A threshold shift is the vacuum step of a blank, which is the same stack with a layer of HfO₂, less this stack's. The learned potential is poor for open 4f shells, so it melted La in place of Pm, and only the DFT relaxation tells the two apart. There Pm is trivalent, with its 4f electrons held in the core, so their levels are left out of the gap.", "check_against_measurements": "This method missed its check: for six elements, differences between mean shifts were 0.32 V off, where 0.25 was allowed and predicting no change gives 0.44. That supports a large change's direction, and not its size. The other quantities are unchecked. No measured shift was compared for Ge. No measured shift was compared for Pm.", "limits": "There is no silicon channel, gate metal or fixed charge, and the layer was put at the interface by hand. The potentials have no explicit long-range electrostatics. PET-MAD's energies favour large dipoles more than r²SCAN's do, so it probably exaggerates differences between layers. The slab's free faces can set its gap. The melt's height is fixed by an assumed volume for each oxide, which the added thickness mostly repeats.", "note": "This is one small glass. Its step scatters from glass to glass by 0.6 to 1.2 V, depending on the layer, so only the mean of many is a prediction. A state's shares are as our DFT code divides it among the atoms, and another division would give other shares.", "caution": "Some of these results are doubtful; see the notes after them.", "zero_of_the_shifts": "The blank only adds HfO₂ to HfO₂, which should shift nothing, yet its vacuum step lies 0.26 ± 0.05 V from that of the stack with no layer, for an unknown cause. So the zero of these shifts is unsure by about that much, and those from the blank were mostly more negative than the measured ones. This layer's mean shift is negative from the blank and positive from the stack with no layer, so the calculation doesn't show which way it moves a threshold.", "threshold_shift_of_all_cells_V": {"mean": -0.233, "standard_error": 0.072, "cells": 126, "mean_from_the_stack_with_no_layer": 0.036}, "r2SCAN": {"vacuum_step_hafnia_less_silica_eV": -1.062, "slab_gap_eV": 3.983, "highest_filled_state_shares": {"Si": 0.0, "O": 0.95, "Hf": 0.04, "Pm": 0.0, "Ge": 0.0}, "lowest_empty_state_shares": {"Si": 0.02, "O": 0.54, "Hf": 0.07, "Pm": 0.04, "Ge": 0.32}, "threshold_shift_V": -0.205, "largest_force_left_eV_per_angstrom": 0.102, "dopants": {"Ge": {"effective_coordination_number": 3.85, "oxygen_bond_angstrom": 1.763, "share_of_its_oxygens_on_Si": 0.2, "share_of_its_oxygens_on_Hf": 0.6}, "Pm": {"effective_coordination_number": 5.25, "oxygen_bond_angstrom": 2.346, "share_of_its_oxygens_on_Si": 0.25, "share_of_its_oxygens_on_Hf": 0.65}}, "Si_O_Si_bridges": 43, "oxygens_on_one_Si": 10, "O_O_bonds": 0}, "structure_from_the_learned_potentials": {"cell_angstrom": [10.5, 10.5, 29.0], "elements": "Si O Si O O O O O O Si O O Si O O O Si O O O Si O O O Si O O O O O Si O Si Si Si Si Si Si O O O O O Si Si O O O Si O O Si O Si Si O O Si O Si O O O O Si O O O O O Si O O O O Hf O O O O Hf O O Hf O Hf Hf O O O O O Hf O Hf O Hf O Hf Hf Hf O Hf O Hf O Hf O Hf O O Hf O O Hf O Hf O O O O O O Hf Hf Hf Hf O O O O Hf O O O O O O O O O Hf O O Pm O Ge O Pm O O O Pm Pm O O Ge O O Ge O O O O O Ge", "tags": "1101011001111011100000001111101011110001110010010010100110011011100100011222211212221212111121121112121222112221121122111211122112222222111122121111111111111111111111", "positions_angstrom": [[7.236, 3.01, 14.663], [10.055, 4.314, 13.848], [9.562, 9.841, 6.338], [0.275, 7.091, 10.784], [8.583, 8.67, 5.73], [9.835, 4.598, 10.222], [10.041, 2.51, 11.8], [3.155, 3.699, 7.893], [9.185, 4.072, 5.633], [4.126, 7.055, 10.649], [1.678, 9.347, 9.93], [8.526, 2.189, 13.911], [8.224, 8.164, 9.306], [2.905, 9.26, 7.626], [3.91, 0.404, 9.592], [8.815, 5.905, 12.25], [3.099, 9.528, 9.196], [1.441, 1.63, 7.328], [7.373, 2.01, 5.812], [2.531, 6.176, 7.343], [7.741, 3.559, 6.264], [5.068, 5.57, 7.622], [2.299, 7.861, 5.402], [6.284, 1.317, 8.084], [9.984, 2.774, 13.392], [0.98, 2.777, 9.54], [9.698, 8.808, 9.181], [7.471, 4.563, 14.164], [4.02, 8.301, 9.649], [8.574, 0.166, 7.355], [3.508, 8.002, 13.501], [7.752, 3.458, 7.92], [4.916, 0.95, 10.776], [7.2, 2.308, 9.054], [8.814, 5.394, 13.769], [6.389, 8.662, 11.541], [7.122, 0.737, 6.828], [2.515, 6.272, 5.725], [0.587, 4.054, 7.348], [2.347, 4.087, 14.728], [6.127, 2.046, 10.327], [3.672, 5.723, 9.777], [2.121, 0.061, 5.424], [1.067, 1.28, 5.76], [9.503, 6.061, 10.803], [4.037, 5.784, 5.248], [10.129, 0.573, 5.425], [10.289, 9.575, 11.667], [3.575, 5.255, 8.177], [0.416, 9.106, 6.85], [4.104, 1.602, 11.998], [7.108, 8.424, 6.429], [0.677, 1.831, 13.939], [5.492, 5.781, 6.062], [1.964, 9.177, 6.299], [7.24, 8.614, 12.888], [5.675, 7.248, 11.15], [1.657, 3.068, 8.065], [7.347, 8.009, 7.988], [10.02, 3.004, 10.252], [8.35, 6.657, 9.851], [6.373, 9.893, 6.269], [5.01, 7.576, 14.078], [3.285, 7.297, 12.031], [0.277, 8.718, 10.423], [0.985, 2.749, 5.05], [1.237, 5.369, 5.177], [8.689, 2.144, 9.752], [6.233, 7.219, 5.796], [6.572, 4.59, 5.736], [0.334, 4.105, 5.748], [7.446, 9.11, 10.365], [0.608, 6.766, 20.281], [2.292, 8.149, 22.129], [0.529, 3.216, 23.944], [4.041, 7.036, 22.416], [5.786, 5.629, 21.93], [0.577, 9.48, 20.005], [5.898, 2.356, 14.095], [7.545, 0.409, 23.881], [5.846, 10.475, 19.826], [4.037, 3.22, 23.942], [0.535, 0.407, 23.887], [4.034, 1.785, 22.418], [0.524, 2.602, 16.478], [0.541, 7.033, 22.422], [9.453, 5.402, 19.849], [7.532, 3.219, 23.94], [7.578, 1.534, 20.219], [7.463, 6.472, 20.092], [7.622, 9.4, 20.114], [0.18, 8.017, 16.426], [9.283, 4.368, 23.517], [9.249, 9.174, 18.245], [5.494, 5.462, 19.911], [2.279, 0.372, 21.932], [9.3, 0.076, 19.825], [2.179, 4.165, 18.006], [7.704, 7.906, 18.451], [2.282, 4.368, 23.517], [3.934, 8.122, 18.406], [5.784, 2.9, 22.122], [2.277, 0.19, 19.804], [4.033, 5.66, 23.884], [0.53, 1.782, 22.415], [4.047, 8.468, 23.944], [7.677, 2.384, 18.215], [2.196, 9.306, 17.947], [5.786, 4.37, 23.511], [7.54, 8.468, 23.942], [5.791, 8.152, 22.121], [4.461, 0.97, 13.858], [0.498, 1.526, 20.275], [9.284, 5.628, 21.936], [2.284, 5.362, 19.738], [7.469, 8.554, 16.084], [9.294, 9.621, 23.513], [9.294, 8.15, 22.129], [4.07, 1.443, 20.256], [0.64, 4.228, 20.024], [2.137, 1.468, 18.299], [0.545, 8.465, 23.95], [5.83, 10.287, 14.717], [0.527, 8.057, 18.536], [0.511, 2.754, 18.508], [7.536, 1.784, 22.411], [5.793, 9.618, 23.512], [9.486, 6.681, 18.381], [7.347, 6.253, 17.084], [5.788, 0.376, 21.93], [7.532, 5.661, 23.889], [7.54, 7.035, 22.416], [4.037, 0.409, 23.886], [2.282, 2.896, 22.132], [9.289, 0.375, 21.926], [2.277, 5.624, 21.934], [2.237, 6.795, 18.224], [5.997, 1.147, 18.188], [9.062, 3.824, 18.693], [5.884, 8.754, 18.518], [0.535, 5.657, 23.894], [2.292, 9.618, 23.518], [9.38, 1.318, 18.208], [9.283, 2.903, 22.124], [8.603, 10.404, 12.74], [3.971, 4.22, 20.014], [5.764, 8.669, 15.316], [5.536, 10.101, 11.56], [2.914, 5.734, 16.041], [3.344, 9.639, 13.599], [4.005, 6.842, 20.276], [7.416, 2.942, 16.268], [4.098, 2.655, 18.138], [1.648, 9.63, 15.461], [9.073, 6.62, 14.736], [2.344, 7.511, 14.523], [6.092, 5.135, 17.077], [3.011, 1.384, 15.275], [4.887, 6.181, 18.047], [9.168, 8.176, 15.48], [6.304, 4.048, 18.569], [4.893, 4.346, 16.145], [4.377, 8.46, 16.418], [9.75, 9.538, 14.567], [3.956, 9.501, 19.883], [1.68, 2.602, 15.211]]}, "structure_after_r2SCAN": {"cell_angstrom": [10.5, 10.5, 29.0], "elements": "Si O Si O O O O O O Si O O Si O O O Si O O O Si O O O Si O O O O O Si O Si Si Si Si Si Si O O O O O Si Si O O O Si O O Si O Si Si O O Si O Si O O O O Si O O O O O Si O O O O Hf O O O O Hf O O Hf O Hf Hf O O O O O Hf O Hf O Hf O Hf Hf Hf O Hf O Hf O Hf O Hf O O Hf O O Hf O Hf O O O O O O Hf Hf Hf Hf O O O O Hf O O O O O O O O O Hf O O Pm O Ge O Pm O O O Pm Pm O O Ge O O Ge O O O O O Ge", "tags": "1101011001111011100000001111101011110001110010010010100110011011100100011222211212221212111121121112121222112221121122111211122112222222111122121111111111111111111111", "positions_angstrom": [[7.254, 2.886, 14.606], [10.058, 4.216, 13.727], [9.562, 9.841, 6.338], [0.29, 6.983, 10.784], [8.583, 8.67, 5.73], [9.82, 4.502, 10.283], [10.053, 2.33, 11.747], [3.155, 3.699, 7.893], [9.185, 4.072, 5.633], [4.234, 7.004, 10.64], [1.745, 9.205, 9.944], [8.526, 2.065, 13.828], [8.278, 8.1, 9.279], [2.905, 9.26, 7.626], [3.944, 0.334, 9.605], [8.757, 5.878, 12.225], [3.147, 9.455, 9.201], [1.441, 1.63, 7.328], [7.373, 2.01, 5.812], [2.531, 6.176, 7.343], [7.741, 3.559, 6.264], [5.068, 5.57, 7.622], [2.299, 7.861, 5.402], [6.284, 1.317, 8.084], [9.99, 2.67, 13.323], [0.995, 2.749, 9.532], [9.77, 8.696, 9.142], [7.492, 4.445, 14.132], [4.092, 8.23, 9.614], [8.574, 0.166, 7.355], [3.676, 7.796, 13.533], [7.752, 3.458, 7.92], [4.956, 0.904, 10.775], [7.201, 2.299, 9.052], [8.815, 5.3, 13.719], [6.509, 8.66, 11.529], [7.122, 0.737, 6.828], [2.515, 6.272, 5.725], [0.587, 4.054, 7.348], [2.39, 3.855, 14.716], [6.13, 2.039, 10.322], [3.724, 5.684, 9.774], [2.121, 0.061, 5.424], [1.067, 1.28, 5.76], [9.494, 5.987, 10.797], [4.037, 5.784, 5.248], [10.129, 0.573, 5.425], [10.343, 9.474, 11.634], [3.575, 5.255, 8.177], [0.416, 9.106, 6.85], [4.121, 1.504, 12.008], [7.108, 8.424, 6.429], [0.653, 1.712, 13.887], [5.492, 5.781, 6.062], [1.964, 9.177, 6.299], [7.357, 8.627, 12.879], [5.781, 7.251, 11.132], [1.657, 3.068, 8.065], [7.347, 8.009, 7.988], [10.026, 2.916, 10.236], [8.383, 6.576, 9.788], [6.373, 9.893, 6.269], [5.207, 7.444, 14.065], [3.416, 7.162, 12.044], [0.324, 8.604, 10.407], [0.985, 2.749, 5.05], [1.237, 5.369, 5.177], [8.7, 2.092, 9.694], [6.233, 7.219, 5.796], [6.572, 4.59, 5.736], [0.334, 4.105, 5.748], [7.553, 9.073, 10.345], [0.668, 6.591, 20.207], [2.345, 7.957, 22.057], [0.582, 3.024, 23.872], [4.094, 6.843, 22.344], [5.839, 5.437, 21.858], [0.643, 9.311, 19.933], [5.896, 2.249, 14.073], [7.598, 0.217, 23.809], [5.896, 10.297, 19.755], [4.09, 3.028, 23.871], [0.588, 0.215, 23.815], [4.087, 1.592, 22.346], [0.537, 2.466, 16.441], [0.594, 6.841, 22.351], [9.5, 5.23, 19.78], [7.586, 3.026, 23.868], [7.618, 1.348, 20.146], [7.518, 6.294, 20.028], [7.687, 9.225, 20.032], [0.304, 7.807, 16.381], [9.336, 4.176, 23.446], [9.326, 9.005, 18.17], [5.55, 5.332, 19.835], [2.332, 0.18, 21.861], [9.356, -0.097, 19.748], [2.281, 4.007, 17.94], [7.769, 7.741, 18.383], [2.336, 4.175, 23.446], [3.989, 7.974, 18.305], [5.838, 2.708, 22.051], [2.326, 0.023, 19.729], [4.086, 5.467, 23.812], [0.584, 1.59, 22.344], [4.1, 8.276, 23.872], [7.707, 2.213, 18.142], [2.245, 9.152, 17.851], [5.839, 4.177, 23.44], [7.593, 8.276, 23.87], [5.844, 7.96, 22.049], [4.499, 0.819, 13.841], [0.541, 1.35, 20.204], [9.337, 5.436, 21.865], [2.345, 5.209, 19.665], [7.593, 8.431, 16.065], [9.347, 9.428, 23.442], [9.347, 7.958, 22.057], [4.125, 1.271, 20.202], [0.699, 4.069, 19.927], [2.212, 1.337, 18.255], [0.598, 8.273, 23.878], [5.936, 10.205, 14.701], [0.587, 7.877, 18.473], [0.554, 2.58, 18.454], [7.589, 1.592, 22.34], [5.846, 9.425, 23.441], [9.536, 6.502, 18.311], [7.338, 6.1, 17.027], [5.841, 0.184, 21.858], [7.585, 5.469, 23.818], [7.594, 6.843, 22.345], [4.09, 0.217, 23.814], [2.335, 2.704, 22.06], [9.342, 0.183, 21.854], [2.33, 5.432, 21.862], [2.294, 6.632, 18.135], [6.001, 1.007, 18.134], [9.072, 3.64, 18.683], [5.94, 8.549, 18.495], [0.588, 5.465, 23.823], [2.345, 9.426, 23.446], [9.409, 1.156, 18.139], [9.336, 2.71, 22.052], [8.818, 10.279, 12.869], [4.036, 4.069, 19.978], [5.898, 8.58, 15.281], [5.621, 10.072, 11.542], [2.959, 5.428, 16.085], [3.46, 9.426, 13.622], [4.06, 6.681, 20.2], [7.474, 2.8, 16.206], [4.15, 2.529, 18.246], [1.877, 9.323, 15.474], [9.13, 6.497, 14.71], [2.566, 7.252, 14.591], [6.103, 4.959, 17.013], [2.965, 1.106, 15.211], [4.864, 5.994, 17.944], [9.3, 8.04, 15.463], [6.323, 3.88, 18.516], [4.899, 4.113, 16.132], [4.481, 8.442, 16.366], [9.942, 9.403, 14.589], [3.996, 9.335, 19.791], [1.688, 2.382, 15.176]]}, "notes_on_the_results": {"known_limit": "Where our DFT code holds a lanthanide's 4f shell in the core, it uses pslibrary's PAW files with an added f projector. That projector was set by agreement with VASP, so a repeat in VASP isn't wholly independent. "}, "run_times": ["melt and quench of 2 cells with the learned potential PET-MAD, 64 runs (166 atoms): 2,229 to 7,440 s each on 4 vCPUs (AMD EPYC, Intel Xeon).", "r²SCAN relaxation in our DFT code, 127 runs (166 atoms): 146 to 2,264 s each on 16 vCPUs (AMD EPYC, Intel Xeon).", "HSE06 single point in our DFT code, 4 runs (166 atoms): 524 to 1,050 s each on 16 vCPUs (AMD EPYC, Intel Xeon)."]}